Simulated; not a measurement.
{"formula": "Ag2HgSF2", "space_group": "Cmcm", "property": "electric field gradients and quadrupole couplings", "method": {"name": "r²SCAN", "program": "dft", "known_error": "These runs use's own PAW data, which differ from the ground state's."}, "notes": ["The gradients are for atoms at rest. Vzz is the tensor's principal value of largest size. A coupling is the size of eQVzz/h, for the isotope's tabulated quadrupole moment Q (Stone, IAEA, INDC(NDS)-0833, 2021).", "Spin–orbit coupling is left out, which can move the gradients at and beside Hg. In our tests it moved some heavy elements' by next to nothing, and Bi's in Bi₂Se₃ by over half.", "We haven't compared a gradient at Hg with measurement, so the known error doesn't cover it.", "The remaining notes are on the crystal's structure and ground state.", "r²SCAN puts Cu's and Ag's filled d levels too high, so such a compound's gap is typically 1 to 2 eV too narrow, and can close."], "caution": "Some of these results are doubtful; see the notes after them.", "structure": {"cell": {"a": 12.905, "b": 5.651, "c": 6.261}, "sites": [["Ag", "8g", 0.182, 0.4123, 0.25], ["Hg", "4a", 0, 0, 0], ["S", "4c", 0, 0.3199, 0.25], ["F", "8g", 0.1551, 0.8454, 0.25]], "relaxed_in": "r²SCAN", "starting_structure": "a calculated one, made by putting other elements into a structure from the Materials Project or the Crystallography Open Database and relaxing it with the learned potential PET-OMat"}, "values": {"sites": {"Ag": {"Vzz_1e21_V_per_m2": -15.0, "asymmetry": 0.94}, "Hg": {"Vzz_1e21_V_per_m2": -54.5, "asymmetry": 0.17, "Vzz_axis": "towards a neighbouring S", "isotope": "201Hg", "quadrupole_coupling_size_MHz": 510, "highest_NQR_line_MHz": 256}, "S": {"Vzz_1e21_V_per_m2": -4.55, "asymmetry": 0.46, "isotope": "33S", "quadrupole_coupling_size_MHz": 7.63, "highest_NQR_line_MHz": 3.95}, "F": {"Vzz_1e21_V_per_m2": 6.49, "asymmetry": 0.31}}}, "ground_state": {"method": "r²SCAN", "program": "dft", "energy_above_hull_meV_per_atom": 38, "magnetic_order": "none"}, "notes_on_the_results": {"notes": ["Where the asymmetry is near 1, Vzz's sign and axis say little."]}, "run_times": {"this_property": ["r²SCAN single point with electric field gradients (12 atoms, 162 k-points): 48 s on 4 vCPUs (Intel Xeon)."]}}